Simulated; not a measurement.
{"formula": "Al2CS", "space_group": "I-42d", "property": "point defect", "of": {"defect": "C on S's site"}, "method": {"name": "r²SCAN supercell at one k-point, searched from several starting structures in PBEsol, corrected for its size, and set against HSE06's band edges", "program": "VASP 6.6.1, with our DFT code for the band edges and the permittivity, and pydefect 0.10.1 for the correction", "known_error": "This sort of defect wasn't checked systematically, but donors' levels deeper than 0.1 eV were 0.4 eV from measured ones on average, and anion vacancies' 0.6 eV; formation energies were 0.5 eV off for Schottky and Frenkel pairs, nearly all in halides, and a like calculation of neutral oxygen vacancies was 0.8 eV off."}, "notes": ["Charges from +4 to −2 were calculated, in a supercell of 64 atoms whose images lie 10.0 Å apart. There, at one mean-value k-point, away from Γ, VASP relaxed 27 defect structures with PBEsol, and then, with r²SCAN, the best at each charge that the defect held. A relaxation stops, often at its first step in the second functional, once it is predicted to gain under 4 meV more in the first or 8 meV in the second, and that gain is counted. One that runs out of steps may have up to 50 meV left. The size correction (after Kumagai and Oba) uses a static permittivity of 8.9 to 10.4 by axis.", "Aligned by the mean electrostatic potential, HSE06's valence-band top lies 0.47 eV below r²SCAN's, and its conduction-band bottom 0.01 eV below r²SCAN's, whose gap is 2.07 eV with the supercell's settings. Unless it is said below, a deep level stays put while those edges move, so its depth changes by that edge's shift.", "The remaining notes are on the crystal's structure and ground state.", "The gap in r²SCAN is typically 20 to 30% too narrow, by our tests."], "structure": {"cell": {"a": 5.015, "c": 9.68}, "sites": [["Al", "8d", 0.1762, 0.25, 0.125], ["C", "4a", 0, 0, 0], ["S", "4b", 0, 0, 0.5]], "relaxed_in": "r²SCAN", "starting_structure": "a calculated one from the Open Quantum Materials Database"}, "values": {"host_band_gap_eV": 2.52, "stable_charges": [4, 3, 2, -1, -2], "further_charges_may_be_stable": true, "transition_levels": [{"charges": "+4/+3", "above_valence_band_eV": 0.32, "below_conduction_band_eV": 2.2}, {"charges": "+3/+2", "above_valence_band_eV": 0.36, "below_conduction_band_eV": 2.16}, {"charges": "+2/-1", "above_valence_band_eV": 0.84, "below_conduction_band_eV": 1.68}, {"charges": "-1/-2", "above_valence_band_eV": 1.61, "below_conduction_band_eV": 0.92}], "formation_energy_with_fermi_level_at_valence_band_top_eV": {"+4": 1.28, "+3": 1.6, "+2": 1.96, "0": 4.17, "-1": 4.5, "-2": 6.11}, "formation_energy_with_fermi_level_in_mid_gap_eV": 3.23, "growth_for_these_energies": {"favours_the_defect": "most", "chemical_potentials_from_elements_at_0_K_eV": {"C": 0.0, "S": -2.1}, "in_equilibrium_with": ["elemental C", "solid Al₄C₃ from the Materials Project"]}, "opposite_growth": {"chemical_potentials_from_elements_at_0_K_eV": {"C": -0.64, "S": -2.24}, "in_equilibrium_with": ["elemental Al", "solid Al₄CS₄ from our own calculations"], "adds_to_formation_energy_eV": 0.5}, "unpaired_electrons": {"+4": 0, "+3": 1, "+2": 0, "-1": 1, "-2": 0}, "capture_of_a_carrier": {"charge_before": -2, "captures": "hole", "zero_phonon_line_eV": 1.61, "relaxation_energy_eV": 0.42, "mean_phonon_energy_meV": 47, "huang_rhys_factor": 8.9, "classical_barrier_to_nonradiative_capture_eV": 0.83, "emission_peak_if_radiative_eV": 1.19, "emission_width_at_300_K_eV": 0.39}}, "ground_state": {"method": "r²SCAN", "program": "our DFT code", "energy_above_hull_meV_per_atom": 0, "magnetic_order": "none"}, "notes_on_the_results": {"notes": ["The level (+2/−1) takes more than one electron at once (negative U), and there the charge +1 lies 1.03 eV higher and 0 lies 0.52 eV higher.", "At a charge of −2, it has 4 Al at 2.01 Å, where S had 4 Al at 2.38 Å. At a charge of −1, with one unpaired electron and 59% of the atoms' spin on one C, it has 4 Al at 2.09 Å, where S had 4 Al at 2.38 Å. At a charge of +2, it has 1 C at 1.28 Å and 1 Al at 1.95 Å, where S had 4 Al at 2.38 Å (of which 3 Al are now 3.59 to 4.76 Å away), and lies 2.7 Å off the site, and one Al atom has moved 1.0 Å towards the defect's site. At a charge of +3, with one unpaired electron, it has 1 C at 1.27 Å and 1 Al at 1.94 Å, where S had 4 Al at 2.38 Å (of which 3 Al are now 3.68 to 4.98 Å away), and lies 2.7 Å off the site, and one Al atom has moved 0.8 Å off its site. At a charge of +4, it has 1 C at 1.27 Å and 1 Al at 1.96 Å, where S had 4 Al at 2.38 Å (of which 3 Al are now 3.51 to 5.15 Å away), and lies 2.7 Å off the site.", "At a charge of −2 the defect can capture a hole from the valence-band top, which frees 1.61 eV. The atoms then move, by 1.3 amu^½ Å in mass-weighted distance, and give 0.42 eV to phonons, so the emission peaks at 1.19 eV. Of that relaxation, 0.13 eV is the correction for the cell's size, mostly for the ions' polarisation beyond it. The motion and its forces are only those within the cell. By the forces that set off that motion, the phonons' mean energy is 47 meV, and so the Huang–Rhys factor is 8.9. That makes the band 0.33 eV wide at half its height in the cold, and 0.39 eV at 300 K. The two states' parabolas cross 0.83 eV up, which is the classical barrier to capture without light. Any error in HSE06's gap passes into these energies. Stiff modes rule the phonons' mean energy, so the Huang–Rhys factor is a lower bound. In our tests in GaN, this method's emission peaks were 0.15 to 0.9 eV too low.", "With the Fermi level at the valence-band top, the formation energy is 3.84 eV at a charge of +1. By these runs that charge is never stable.", "The size correction reaches 2.2 eV, so the energy at a charge of +4 is less sure. The level (+4/+3) lies inside r²SCAN's own valence band, and would leave the gap if it moved with that edge to HSE06's. The level (+3/+2) lies inside r²SCAN's own valence band, and would leave the gap if it moved with that edge to HSE06's. The charge +3 is stable by only 0.02 eV, which is within this method's error, so it may not be stable at all. No charge more positive than +4 was calculated, though it may reach one, so a level may be missing, and the formation energy too high. At a charge of +2, +3 and +4 it has moved so far that it is really an interstitial beside a vacancy. Only the nearest neighbours are listed, so longer bonds may be left out. HSE06 often makes so wide a gap too narrow, by a few tenths of an eV or, in the widest, by over 2 eV, so levels may lie further from one edge or both than is given, and one just inside the true gap may be missed. The edges' error also passes into the formation energies of charged states, and of those with a shallow or localised carrier."]}, "run_times": {"this_property": ["Our DFT code, r²SCAN single point (8 atoms, 75 k-points): 3 s on 4 vCPUs (AMD EPYC 9R45).", "Our DFT code, HSE06 single point with band energies (8 atoms, 75 k-points, bands at 2 k-points): 16 s on 16 vCPUs (Intel Xeon).", "Our DFT code, r²SCAN single point with band energies (8 atoms, 147 k-points, bands at 4 k-points): 3 s on 4 vCPUs (AMD EPYC 9R45).", "Our DFT code, r²SCAN DFPT Γ-point phonons, permittivity and Born charges with their ground state (8 atoms, 128 k-points, further k-points of its own for the field's response): 12 s on 16 vCPUs (Intel Xeon).", "pydefect, finite-size charge corrections, 35 runs: 1 to 4 s each on 4 vCPUs, summing to 90 s.", "Its runs, timed or not, include those on the perfect crystal, and any on an element, but not those behind its hull of competing phases."]}}